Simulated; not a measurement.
{"title": "First ligand exchange, on β-Si₃N₄(0001) with 6.0 NH₂ and 6.0 NH per nm²: SnCl₄ binds at N–H and loses Cl as HCl", "sort": "first ligand exchange", "process": "Steps of this sort occur in a precursor's half-cycle of atomic layer deposition. These molecules and this surface are one of many combinations that were calculated for comparison, and need not be a working process.", "equation": "N–H* + SnCl₄ → N–SnCl₃* + HCl", "notation": "A star marks what is bound to the surface.", "surface": "β-Si₃N₄(0001) with 6.0 NH₂ and 6.0 NH per nm²", "molecules": ["SnCl₄, tin tetrachloride", "HCl, hydrogen chloride"], "series": [{"series": "on several surfaces: SnCl₄ binds at X–H and loses Cl as HCl", "what_changes": "the surface", "here": "β-Si₃N₄(0001) with 6.0 NH₂ and 6.0 NH per nm²"}, {"series": "on β-Si₃N₄(0001) with 6.0 NH₂ and 6.0 NH per nm²: MCl₄ binds at N–H and loses Cl as HCl", "what_changes": "the central atom M", "here": "Sn"}, {"series": "on β-Si₃N₄(0001) with 6.0 NH₂ and 6.0 NH per nm²: SnL₄ binds at N–H and loses L as HL", "what_changes": "the ligand L", "here": "Cl"}], "method": {"slab": "The slab was cut from the bulk crystal, with five atomic planes. Its lowest layers are held at the bulk's places, and their cut bonds are capped with H. Its top was annealed with the learned potential PET-MAD-S 1.6, and r²SCAN+rVV10 then chose among several forms. The cell has r²SCAN+rVV10's own lattice constants. The crystal's own narrow channels run straight through the slab, to its held back. For this record DFT relaxed all but the 60 held atoms of the slab's 159 (Si₄₅N₆₉H₄₅), in a periodic cell of 13.16 by 13.16 Å at 120° (1.50 nm²) that is 27.5 Å high. Any DFT that went into making the slab beforehand, as for its lattice constants, was done in our DFT code, another plane-wave PAW code.", "dft": "Plane-wave PAW DFT in VASP 6.6.1, with a cutoff of 500 eV, the Γ point alone, Gaussian smearing of 0.01 eV and a dipole correction. Each gas is one molecule in a box, at the same cutoff. The PAW datasets are VASP's Cl_h, H_GW, N_GW_new, Si and Sn_d, whose projectors are applied in real space on slabs. Structures were converged on r²SCAN+rVV10's own forces, to 0.03 eV/Å unless a doubt says otherwise, by our optimiser, in which a learned potential only chooses the next point. Each energy is then a single point from a fresh start, with its total moment held at a whole number. Where a closed shell on a slab had orbitals that polarise easily, or a narrow gap, a start with opposed moments was tried too, and a triplet if that won, if the gap was narrow or, in r²SCAN+rVV10, if one atom had filled and empty levels close together. A molecule with a small gap was tried at other total moments. Other methods began from r²SCAN+rVV10's moments, and on a slab kept an open shell's total. The lowest state is given, and that search can miss a lower one. The values in HSE06-D3(BJ), rev-vdW-DF2 and RPBE are such single points on r²SCAN+rVV10's structures, and not those methods' own minima or saddles. RPBE has no dispersion term, so can put a state that dispersion binds, as it does a large adsorbed molecule, far too high. Short launches in RPBE start each run, seed its spins, and print the charges of r²SCAN+rVV10's orbitals, which they then hold still. Their energies and forces, of which VASP can warn, aren't used.", "search": "Paths were searched with the potential PET-MAD (PET-MAD-S 1.6, learned from r²SCAN without spin), with D3(BJ) added. From 26 choices of reacting atoms it relaxed 268 poses with the bonds half made, tried to climb from 33 of them to saddles, and drove the bonds from 20 other starts, and found 32 paths, repeats included. The choices were of these sorts: at an NH₂ bonded to one Si, with that group's own hydrogen; at an NH₂ bonded to one Si, with the proton brought to an NH bonded to two Si; at an NH₂ bonded to one Si, with the proton brought to an NH₂ bonded to one Si; at an NH bonded to two Si, with that group's own hydrogen; at an NH bonded to two Si, with the proton brought to an NH₂ bonded to one Si; at an NH bonded to two Si, with the proton brought to an NH bonded to two Si; at an NH bonded to two Si, with that group's own hydrogen, from a start that also touches an NH₂ bonded to one Si; at an NH₂ bonded to one Si, with that group's own hydrogen, from a start that also touches an NH bonded to two Si; and 1 more. A second learned potential made 167 further searches for saddles and relaxed 200 poses of the adsorbed gas. 8 of the lowest paths were then tried in DFT. The record gives one that runs downhill from the gas if there is one, and otherwise the lowest, preferring those without side reactions. Each saddle has a negative curvature in DFT, and was followed down on both sides. A lower path, or another reaction altogether, may exist. Any barrier between the gas and the path's start wasn't searched for in DFT.", "clusters": "A value “on a cluster” is the slab's in HSE06-D3(BJ), plus the named method's less HSE06-D3(BJ)'s on H16Cl4N4Si4Sn, which is cut from each structure around the reacting atoms, with H on its 11 cut bonds. A gas is its own cluster. Those runs are PySCF's, all-electron and scalar-relativistic (X2C), with density fitting and no counterpoise correction. The functionals are in x2c-TZVPPall with added diffuse functions, and the VV10 and rVV10 terms are evaluated on densities that were converged without them. Whatever the cluster leaves out, such as most of a molecule's binding by dispersion, stays the hybrid's. As a test of the cut, the change from r²SCAN+rVV10 to HSE06-D3(BJ) in the reaction energy differs by 0.14 eV between cluster and slab, or 80% of that value. In six other cases, ωB97M-V's values on a cluster lay a mean 0.07 eV (6%) from its values on the whole slab in our DFT code, mostly binding more, and 0.19 eV (25%) for one adsorption.", "zero_point_terms": "They are harmonic, from the vibrations of 13 atoms at and around the reacting bonds, with all the others held. Each is for r²SCAN+rVV10's own states, and needn't suit a method whose value is between others. DFT's are from central differences of 0.03 Å, which soften the turning of an X–H, so that a free H₂'s or HF's reads up to about 200i cm⁻¹. "}, "known_errors": ["This sort of step missed our check against measurements. Against 4 measured apparent activation energies, of silanes with silica's OH and of water with Al–CH₃, with zero-point terms added, r²SCAN+rVV10 was off by 0.27 eV on average (31% of their mean size), and too low in 2. On the same structures the error was 0.26 eV (30%) in HSE06-D3(BJ), 0.28 eV (33%) in rev-vdW-DF2, 0.48 eV (56%) in RPBE. Of 5 differences over 0.3 eV between those cases, r²SCAN+rVV10 had the right sign in 3, and was off by 0.45 eV (55%) on average. One reference was measured in supercritical CO₂, and one is our slope through two measured rates. No barrier of a metal precursor, or on a nitride, was checked. As a rough test of energies, one molecule's ligand exchanges in r²SCAN+rVV10 released this share of a whole cycle's measured heat, which includes the film's condensation: 72% for Al₂O₃. These checks, and any counts of repeated searches, are from calculations in our DFT code, another code. On our DFT code's structures for 81 cases, VASP's barriers and energies differed from that code's by a mean 0.016 eV in r²SCAN+rVV10 (1.4% of their mean size), by 0.009 eV or less in HSE06-D3(BJ) and RPBE (under 1%), and by 0.031 eV in rev-vdW-DF2 (3%). In the 38 quickest of 64 cases that were repeated whole, r²SCAN+rVV10's values differed by a median 0.013 eV (1%). But three of those searches ended with another path or site, and had values up to fourfold, or 1.5 eV, apart.", "In 97 random steps of this kind, searched with one potential, a second search with twice the tries found a path more than 0.1 eV lower, or one with no barrier, in 16, where barriers averaged 0.9 eV. Three slower ones hadn't ended, and neither search can find a mechanism that wasn't among its routes.", "In our DFT code, a finer k-mesh moved barriers and reaction energies by under 0.01 eV on average (under 1%), and by 0.17 eV at most.", "Energies are electronic ones, extrapolated to no smearing, with no zero-point, thermal or entropy terms and no spin–orbit coupling. They hold for this slab and coverage, and the slab's size wasn't varied for this case."], "reacting_bonds": {"site_and_mechanism": "at an NH₂ bonded to one Si, with the proton brought to an NH bonded to two Si (as the search began, since a pair that it drew together doesn't meet on the path)", "bonds_to_form": ["Sn160–N134"], "bonds_to_break": ["N134–H137", "Sn160–Cl161"], "pairs_that_the_search_drew_together": ["H137–Cl161", "H137–N104"]}, "outcome": "Two saddles were found on the path. The path's largest rise is from the adsorbed complex to the products apart.", "values": [{"quantity": "barrier", "definition": "The energy of saddle 2 less that of the adsorbed complex. It's the path's largest rise from a minimum to a later saddle. The path itself starts 0.07 eV above the latter, and no barrier between those two was calculated.", "eV": {"r²SCAN+rVV10": 1.29, "HSE06-D3(BJ)": 1.23, "rev-vdW-DF2": 1.2, "RPBE": 1.21, "ωB97M-V on a cluster": null}, "agreement": "The slab's 3 methods with dispersion span 0.09 eV, or 7% of r²SCAN+rVV10's value.", "zero_point_term_to_add_eV": {"r²SCAN+rVV10": 0.0}}, {"quantity": "saddle's energy from the gas", "definition": "The energy of saddle 2 less that of the reactants apart. It's negative where the saddle lies below the gas's level.", "eV": {"r²SCAN+rVV10": 0.11, "HSE06-D3(BJ)": -0.09, "rev-vdW-DF2": 0.16, "RPBE": 1.31, "ωB97M-V on a cluster": 0.03}, "agreement": "The slab's 3 methods with dispersion disagree on the sign, and span 0.25 eV, or 227% of r²SCAN+rVV10's value. RPBE, without dispersion, has the same sign as r²SCAN+rVV10.", "zero_point_term_to_add_eV": {"r²SCAN+rVV10": 0.02}}, {"quantity": "reverse barrier", "definition": "The energy of saddle 2 less that of the path's end. It's the largest such rise on the way back from the path's end.", "eV": {"r²SCAN+rVV10": 0.04, "HSE06-D3(BJ)": 0.06, "rev-vdW-DF2": 0.04, "RPBE": 0.09, "ωB97M-V on a cluster": 0.05}, "agreement": "The slab's 3 methods with dispersion span 0.02 eV.", "zero_point_term_to_add_eV": {"r²SCAN+rVV10": -0.01}}, {"quantity": "largest rise", "definition": "Each method's own largest rise from one state to a later one, between the reactants and the products, among the states that it calculated. In r²SCAN+rVV10 it's from the adsorbed complex to the products apart.", "eV": {"r²SCAN+rVV10": 1.36, "HSE06-D3(BJ)": 1.3, "rev-vdW-DF2": 1.21, "RPBE": 1.31, "ωB97M-V on a cluster": null}, "agreement": "The slab's 3 methods with dispersion span 0.15 eV, or 11% of r²SCAN+rVV10's value.", "zero_point_term_to_add_eV": {"r²SCAN+rVV10": -0.15}}, {"quantity": "adsorption energy", "definition": "The energy of the adsorbed complex less that of the reactants apart. It's negative where the gas binds, before it reacts. Places near the reacting sites were searched, and DFT also began from the lowest pose of a separate search over the whole face.", "eV": {"r²SCAN+rVV10": -1.19, "HSE06-D3(BJ)": -1.32, "rev-vdW-DF2": -1.04, "RPBE": 0.09, "ωB97M-V on a cluster": null}, "agreement": "The slab's 3 methods with dispersion agree on the sign, and span 0.28 eV, or 24% of r²SCAN+rVV10's value. RPBE, without dispersion, has the opposite sign to r²SCAN+rVV10.", "zero_point_term_to_add_eV": {"r²SCAN+rVV10": 0.02}}, {"quantity": "reaction energy", "definition": "The energy of the products apart less that of the reactants apart. It's negative where the step releases energy. The surface after was relaxed from this path's end, and may not be in its lowest form.", "eV": {"r²SCAN+rVV10": 0.17, "HSE06-D3(BJ)": -0.03, "rev-vdW-DF2": 0.17, "RPBE": 0.74, "ωB97M-V on a cluster": 0.03}, "agreement": "The slab's 3 methods with dispersion lie on both sides of zero, and span 0.20 eV, or 118% of r²SCAN+rVV10's value. RPBE, without dispersion, has the same sign as r²SCAN+rVV10.", "zero_point_term_to_add_eV": {"r²SCAN+rVV10": -0.13}}, {"quantity": "reaction energy before anything leaves", "definition": "The energy of the path's end less that of the reactants apart. At the path's end the acid is a salt, with its proton on N104, 5.1 Å from the halide.", "eV": {"r²SCAN+rVV10": 0.07, "HSE06-D3(BJ)": -0.15, "rev-vdW-DF2": 0.12, "RPBE": 1.22, "ωB97M-V on a cluster": -0.03}, "agreement": "The slab's 3 methods with dispersion disagree on the sign, and span 0.27 eV. RPBE, without dispersion, has the same sign as r²SCAN+rVV10.", "zero_point_term_to_add_eV": {"r²SCAN+rVV10": 0.03}}, {"quantity": "desorption energy of what leaves", "definition": "The energy of the products apart less that of the path's end. It includes the surface's relaxation afterwards, and no barrier to it was searched for. At the path's end the acid is a salt, with its proton on N104, 5.1 Å from the halide.", "eV": {"r²SCAN+rVV10": 0.1, "HSE06-D3(BJ)": 0.12, "rev-vdW-DF2": 0.05, "RPBE": -0.48, "ωB97M-V on a cluster": 0.06}, "agreement": "The slab's 3 methods with dispersion agree on the sign, and span 0.07 eV. RPBE, without dispersion, has the opposite sign to r²SCAN+rVV10.", "zero_point_term_to_add_eV": {"r²SCAN+rVV10": -0.16}}], "rate_constants": {"about": "log₁₀ of rates in s⁻¹ over one saddle at one site, by harmonic transition-state theory. Each takes its method's energies, and r²SCAN+rVV10's quantum vibrations of the atoms that the zero-point terms cover, with those under 50 cm⁻¹ raised to that. The spread is that of the methods with dispersion. It isn't the whole error, since tunnelling, other paths, anharmonic motion and the other atoms' entropy are left out. None is given where a barrier is too low for the theory, or from a molecule that the method binds by under 3kT. They haven't been checked against measurements, and aren't rates of growth or etching.", "tables": [{"of": "From the gas over saddle 2. It's for a free site and an ideal gas at 1 Torr, and holds while adsorbed molecules mostly desorb again. None is given where they would mostly fill the site.", "rates": [{"celsius": 200, "log10_per_second": {"r²SCAN+rVV10": -1.7, "HSE06-D3(BJ)": null, "rev-vdW-DF2": -2.2, "RPBE": -14.4, "ωB97M-V on a cluster": null}}, {"celsius": 300, "log10_per_second": {"r²SCAN+rVV10": -1.3, "HSE06-D3(BJ)": 0.4, "rev-vdW-DF2": -1.8, "RPBE": -11.9, "ωB97M-V on a cluster": -0.6}, "spread_in_decades": 2.2}, {"celsius": 400, "log10_per_second": {"r²SCAN+rVV10": -1.1, "HSE06-D3(BJ)": 0.4, "rev-vdW-DF2": -1.5, "RPBE": -10.1, "ωB97M-V on a cluster": -0.5}, "spread_in_decades": 1.9}]}, {"of": "From the adsorbed complex over saddle 2. The molecule can desorb instead, so this doesn't rank gases by how readily they react.", "rates": [{"celsius": 100, "log10_per_second": {"r²SCAN+rVV10": -5.2, "HSE06-D3(BJ)": -4.3, "rev-vdW-DF2": -4.0, "RPBE": null}, "spread_in_decades": 1.2}, {"celsius": 200, "log10_per_second": {"r²SCAN+rVV10": -1.6, "HSE06-D3(BJ)": -0.9, "rev-vdW-DF2": -0.6, "RPBE": null}, "spread_in_decades": 1.0}, {"celsius": 300, "log10_per_second": {"r²SCAN+rVV10": 0.8, "HSE06-D3(BJ)": 1.3, "rev-vdW-DF2": 1.6, "RPBE": null}, "spread_in_decades": 0.8}, {"celsius": 400, "log10_per_second": {"r²SCAN+rVV10": 2.4, "HSE06-D3(BJ)": 2.9, "rev-vdW-DF2": 3.1, "RPBE": null}, "spread_in_decades": 0.7}]}]}, "notes": ["A separate search over sites and conformers found no product of this equation alone that lies more than 0.05 eV below this path's.", "ωB97M-V on a cluster gave no energy for the adsorbed complex. Its cluster would reach round the periodic cell.", "HSE06-D3(BJ)'s exact exchange is on VASP's coarser grid (PRECFOCK = Fast). "], "states": {"about": "All of these are r²SCAN+rVV10's, unless a key names another method. An atom's number is its place in the cell, and a bonded neighbour is any atom within about 1.3 times the sum of the covalent radii, which at a saddle can be a mere contact. Energies count from the surface before the step, with any arriving gas far away. An imaginary wavenumber is from DFT's curvature along a direction that the optimiser's model gave, so its size is roughly a lower limit. Stiff vibrations are the harmonic ones above 1300 cm⁻¹, of the atoms around the reacting bonds alone. A slab's gap and edges are those of the whole thin slab at its k-points, surface states and underside included, so they aren't the material's own. Where a molecule has no bound empty level, its LUMO is a state of its box. The dipole is the whole cell's, and is positive where its positive end is on top. Bader's charges are from VASP's smooth valence density, in basins that critic2 found, and in tests lay up to 0.23 e from those of our DFT code (about 6% of Si's, and 10% of H's). ", "in_order": [{"state": "the surface before the step", "is": "a minimum", "lengths_Å": {"N134–H137": 1.01, "H137–N104": 3.8}, "stiff_vibrations_per_cm": [1527, 3393, 3502, 3602], "bonded_neighbours_Å": {"N104": "H128 1.02, Si68 1.71, Si91 1.71", "N134": "H140 1.01, H137 1.01, Si86 1.73", "H137": "N134 1.01"}, "bader_charges_e": {"N104": -2.02, "N134": -1.65, "H137": 0.41}, "gap_eV": {"r²SCAN+rVV10": 3.7, "HSE06-D3(BJ)": 4.14}, "band_edges_from_the_vacuum_eV": {"r²SCAN+rVV10": {"highest_filled": -4.24, "lowest_empty": -0.54}, "HSE06-D3(BJ)": {"highest_filled": -4.87, "lowest_empty": -0.73}}, "dipole_e_Å": 0.75}, {"state": "the arriving gas", "is": "a molecule of SnCl₄", "lengths_Å": {"Sn160–Cl161": 2.3}, "bonded_neighbours_Å": {"Sn160": "Cl164 2.30, Cl163 2.30, Cl161 2.30, Cl162 2.30", "Cl161": "Sn160 2.30"}, "bader_charges_e": {"Sn160": 2.03, "Cl161": -0.51}, "homo_lumo_gap_eV": {"r²SCAN+rVV10": 4.76, "HSE06-D3(BJ)": 5.73}}, {"state": "the adsorbed complex", "is": "a minimum off the path, the lowest that was found with the gas whole, which may lie at another site", "energy_eV": -1.19, "lengths_Å": {"Sn160–Cl161": 2.43, "Sn160–N135": 2.15, "Sn160–H138": 2.55}, "stiff_vibrations_per_cm": [1528, 3367, 3523, 3625], "bonded_neighbours_Å": {"N135": "H138 1.03, H141 1.05, Si87 1.81, Sn160 2.15", "H138": "N135 1.03", "Sn160": "N135 2.15, Cl162 2.35, Cl164 2.36, Cl163 2.40, Cl161 2.43", "Cl161": "Sn160 2.43"}, "bader_charges_e": {"N135": -1.65, "H138": 0.49, "Sn160": 2.1, "Cl161": -0.62, "sum over the atoms from the gas": -0.25}, "gap_eV": {"r²SCAN+rVV10": 2.14, "HSE06-D3(BJ)": 3.03}, "dipole_e_Å": -0.43, "other_bonds_since_the_reactants": "N135–Sn160 formed"}, {"state": "the path's start", "is": "a minimum", "energy_eV": -1.11, "lengths_Å": {"Sn160–N134": 2.15, "N134–H137": 1.05, "Sn160–Cl161": 2.4, "H137–Cl161": 2.92, "H137–N104": 1.76}}, {"state": "saddle 1", "is": "a saddle", "energy_eV": -0.94, "lengths_Å": {"Sn160–N134": 2.09, "N134–H137": 1.34, "Sn160–Cl161": 2.41, "H137–Cl161": 3.21, "H137–N104": 1.24}, "angles_deg": {"H137–N134–Sn160": 119, "Cl161–Sn160–N134": 89}, "imaginary_wavenumber_per_cm": 751, "stiff_vibrations_per_cm": [1521, 1622, 3078, 3385], "bonded_neighbours_Å": {"N104": "H128 1.04, H137 1.24, Si68 1.77, Si91 1.79", "N134": "H140 1.03, H137 1.34, Si86 1.78, Sn160 2.09", "H137": "N104 1.24, N134 1.34", "Sn160": "N134 2.09, Cl162 2.35, Cl163 2.36, Cl161 2.41, Cl164 2.44", "Cl161": "Sn160 2.41"}, "bader_charges_e": {"N104": -1.92, "N134": -1.67, "H137": 0.51, "Sn160": 2.1, "Cl161": -0.63}, "gap_eV": {"r²SCAN+rVV10": 2.65, "HSE06-D3(BJ)": 3.55}, "dipole_e_Å": -0.66}, {"state": "intermediate 1", "is": "a minimum", "energy_eV": -0.97, "lengths_Å": {"Sn160–N134": 2.06, "N134–H137": 1.6, "Sn160–Cl161": 2.42, "H137–Cl161": 3.36, "H137–N104": 1.09}}, {"state": "saddle 2", "is": "a saddle", "energy_eV": 0.11, "lengths_Å": {"Sn160–N134": 2.02, "N134–H137": 1.72, "Sn160–Cl161": 3.8, "H137–Cl161": 4.6, "H137–N104": 1.05}, "angles_deg": {"H137–N134–Sn160": 118, "Cl161–Sn160–N134": 105}, "stiff_vibrations_per_cm": [1621, 2783, 2853, 3395], "bonded_neighbours_Å": {"N104": "H137 1.05, H128 1.06, Si68 1.80, Si91 1.82", "N134": "H140 1.02, Si86 1.76, Sn160 2.02", "H137": "N104 1.05", "Sn160": "N134 2.02, Cl163 2.29, Cl162 2.31, Cl164 2.35", "Cl161": "none"}, "bader_charges_e": {"N104": -1.88, "N134": -1.67, "H137": 0.51, "Sn160": 2.06, "Cl161": -0.79}, "gap_eV": {"r²SCAN+rVV10": 2.07, "HSE06-D3(BJ)": 3.01}, "dipole_e_Å": -0.67}, {"state": "the path's end", "is": "a minimum", "energy_eV": 0.07, "lengths_Å": {"Sn160–N134": 2.01, "N134–H137": 1.74, "Sn160–Cl161": 4.59, "H137–Cl161": 5.12, "H137–N104": 1.05}, "stiff_vibrations_per_cm": [1624, 2806, 2920, 3395], "bonded_neighbours_Å": {"N104": "H137 1.05, H128 1.06, Si68 1.80, Si91 1.82", "N134": "H140 1.02, Si86 1.76, Sn160 2.01", "H137": "N104 1.05", "Sn160": "N134 2.01, Cl163 2.28, Cl162 2.31, Cl164 2.33", "Cl161": "none"}, "bader_charges_e": {"N104": -1.87, "N134": -1.68, "H137": 0.51, "Sn160": 2.06, "Cl161": -0.8}, "gap_eV": {"r²SCAN+rVV10": 1.97, "HSE06-D3(BJ)": 2.87}, "dipole_e_Å": -0.66}, {"state": "the surface after the step", "is": "a minimum", "lengths_Å": {"Sn160–N134": 1.97}, "stiff_vibrations_per_cm": [3136, 3299], "bonded_neighbours_Å": {"N104": "H128 1.03, Si68 1.72, Si91 1.72", "N134": "H140 1.04, Si86 1.74, Sn160 1.97", "Sn160": "N134 1.97, Cl162 2.32, Cl163 2.32, Cl164 2.33"}, "bader_charges_e": {"N104": -2.0, "N134": -1.73, "Sn160": 2.04}, "gap_eV": {"r²SCAN+rVV10": 1.91, "HSE06-D3(BJ)": 2.82}, "band_edges_from_the_vacuum_eV": {"r²SCAN+rVV10": {"highest_filled": -5.01, "lowest_empty": -3.1}, "HSE06-D3(BJ)": {"highest_filled": -5.62, "lowest_empty": -2.81}}, "dipole_e_Å": 0.12}, {"state": "the leaving gas", "is": "a molecule of HCl", "lengths_Å": {"H137–Cl161": 1.28}, "stiff_vibrations_per_cm": [2975], "bonded_neighbours_Å": {"H137": "Cl161 1.28", "Cl161": "H137 1.28"}, "bader_charges_e": {"H137": 0.29, "Cl161": -0.29}, "homo_lumo_gap_eV": {"r²SCAN+rVV10": 7.8, "HSE06-D3(BJ)": 8.3}}]}, "structures": {"about": "Positions in Å of the reacting groups and the atoms that hold them, with the vacuum along +z. The slab is periodic in its plane, so two bonded atoms may be printed a cell apart. The minima and saddles are r²SCAN+rVV10's.", "the path's start": "Si68 2.69 7.39 11.55; Si86 1.47 9.85 12.97; Si91 1.16 5.17 13.03; N104 2.24 6.52 12.96; H128 3.07 6.33 13.54; N134 1.57 8.74 14.43; H137 1.99 7.84 14.10; H140 0.57 8.49 14.51; Sn160 2.07 9.11 16.49; Cl161 4.21 8.15 15.96; Cl162 1.39 7.25 17.73; Cl163 3.09 11.02 17.41; Cl164 -0.10 10.16 16.66", "saddle 1": "Si68 2.70 7.41 11.52; Si86 1.47 9.81 13.00; Si91 1.13 5.16 13.04; N104 2.24 6.57 13.00; H128 3.10 6.29 13.52; N134 1.56 8.66 14.35; H137 1.90 7.51 13.74; H140 0.56 8.47 14.47; Sn160 2.08 8.95 16.36; Cl161 4.25 8.01 15.88; Cl162 1.43 7.04 17.56; Cl163 3.11 10.86 17.29; Cl164 -0.09 10.00 16.69", "saddle 2": "Si68 2.72 7.42 11.50; Si86 1.54 9.83 13.02; Si91 1.11 5.10 13.01; N104 2.24 6.52 12.98; H128 3.10 6.20 13.49; N134 1.75 8.79 14.43; H137 1.92 7.28 13.63; H140 0.80 8.50 14.68; Sn160 2.55 8.99 16.28; Cl161 5.72 6.88 16.20; Cl162 2.19 6.94 17.27; Cl163 4.48 10.13 16.79; Cl164 0.94 10.36 17.29", "the path's end": "Si68 2.72 7.42 11.50; Si86 1.53 9.83 13.02; Si91 1.11 5.10 13.01; N104 2.25 6.53 12.98; H128 3.11 6.21 13.50; N134 1.70 8.80 14.44; H137 1.92 7.28 13.63; H140 0.76 8.46 14.64; Sn160 2.44 9.06 16.30; Cl161 6.28 6.55 16.22; Cl162 2.20 6.99 17.28; Cl163 4.51 9.93 16.71; Cl164 0.96 10.51 17.37"}, "run_times": ["search for the step's paths with the learned potential PET-MAD and D3(BJ) (164 atoms): 12,067 s on 16 vCPUs (AMD EPYC).", "first guesses at the step's saddles with the learned potential PET-MAD and D3(BJ) (164 atoms): 763 s on 16 vCPUs (AMD EPYC).", "searches for saddles and their ends with a learned potential, and not DFT, 3 runs (164 atoms): 34 to 382 s each on one shared H100.", "relaxations with a learned potential, and not DFT, 2 runs (162 to 164 atoms): 22 to 31 s each on one shared H100.", "checks of the proposed structures with the learned potential PET-MAD and D3(BJ), 2 runs (164 atoms): 52 to 397 s each on 8 vCPUs (AMD EPYC).", "search for the lowest product with the learned potential PET-MAD and D3(BJ) (164 atoms): 515 s on 16 vCPUs (AMD EPYC).", "single points of a molecule or a capped cluster in HSE06-D3(BJ), ωB97M-V, r²SCAN+rVV10, in a triple-zeta basis, in PySCF, 3 runs (2 to 24 atoms): 7 to 160 s each on 8 vCPUs (AMD EPYC).", "single points of a molecule or a capped cluster in HSE06-D3(BJ), ωB97M-V, r²SCAN+rVV10, in a triple-zeta basis, in PySCF, 4 runs (27 to 29 atoms): 312 to 423 s each on 16 vCPUs (AMD EPYC, Intel Xeon)."]}